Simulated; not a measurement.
{"series": "The hops that limit the travel of guests with a vacancy of Ga in β-Ga2O3, at the charge -4", "what_changes": "the guest", "about": "These values are gathered from the members' own records, and the series may have further members that aren't given here. A pair of members is compared in the methods that have both. The methods disagree on it if two put it in opposite orders, each by more than any stated margin, and it's otherwise too close to tell if one is within that margin. Signs are counted likewise. A percentage is null where the mean size is within the margin. Agreement between methods doesn't show that they're right.", "quantities": [{"quantity": "the migration volume, in Å³"}]}